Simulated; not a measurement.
{"material": "amorphous Mg₀.₉Sr₀.₁O₀.₇₃N₀.₁₈ on GaN", "family": "amorphous insulators on GaN and silicon carbide", "design": {"channel": "GaN", "host": "Mg", "guest": "Sr", "share": 0.1, "nitrogen": 0.2}, "what": "one cell of amorphous Mg₀.₉Sr₀.₁O₀.₇₃N₀.₁₈", "formula": "Mg62Sr7N12O51", "method": "Quenched from the melt with the learned potential PET-MAD, which also gave the vibrations, and relaxed with its cell in r²SCAN (our DFT code). The gap with vibrations is from one snapshot, so its difference from the gap at rest is noisy. A gap is at Γ. It passes over one filled level for every 20 anions, and up to as many empty ones that are spread over fewer than ten atoms. The optical permittivity is from r²SCAN in VASP.", "check_against_measurements": {"summary": "Barriers for holes were compared with 18 photoemission values from three groups, mostly of simple oxides on GaN. A change of insulator within one group's values was 0.63 eV off, against 1.03 eV for predicting no change, but among the metal oxides alone it was hardly better than predicting no change. Barriers for electrons failed the same check (1.6 eV off, no better than no change), and oxynitrides, the interface's own dipole and the other properties are unchecked.", "properties": {"barrier for holes": {"bar": "missed, with an error in a change of 0.63 eV, where 0.5 was allowed and predicting no change gives 1.03", "least_change_taken_as_resolved": "0.65 eV"}}, "failed": {"barrier for electrons": "an error in a change of 1.63 eV, against a bar of 0.50 and 1.60 for predicting no change"}}, "known_limit": "Against 12 measured cases on GaN and SiC, ten of this method's conduction edges were within about 0.8 eV, as often high as low. MgO's was about 3 eV too low, and that of an oxide of Al and Ti 1.5 eV too high. So a change in the barrier for electrons between insulators was no better than predicting none.", "caveats": ["By our own rule, a cell is partly crystallised if its cations' strongest Bragg peak is over half a perfect crystal's. Glassy ones have 0.15 to 0.4 of it, and some lie between.", "The hybrid's gaps of these glasses can miss those of real films by about 2 eV either way. Silica's is 9.9 eV against a measured 8.9 (Afanas'ev and Stesmans, 2000), and MgO's barriers on GaN are 2.3 eV for holes and 0.1 for electrons, against a measured 1.2 and 2.8 (Supardan and colleagues, 2019)."], "quench_ps": 13.8, "partly_crystallised": false, "density_g_cm3": 3.011, "optical_permittivity_zz": 3.363, "gap_ev": {"r2scan": 1.99, "hse06": 2.704, "dielectric_dependent_pbe0": 3.787, "dielectric_dependent_pbe0_with_vibrations": 3.612}, "cations": {"Mg": {"anions_around": 4.177, "median_bond_angstrom": 2.033}, "Sr": {"anions_around": 5.714, "median_bond_angstrom": 2.602}}, "largest_force_left_ev_angstrom": 0.019, "structure_from_learned_potential": {"lattice_angstrom": [[11.97, 0.0, 0.0], [0.0, 11.97, 0.0], [0.0, 0.0, 11.97]], "sites_fractional": [["Mg", 0.3534, 0.4458, 0.8858], ["O", 0.537, 0.1769, 0.6346], ["Mg", 0.6684, 0.7624, 0.7196], ["O", 0.5812, 0.298, 0.1415], ["O", 0.7767, 0.4224, 0.0998], ["O", 0.8171, 0.0984, 0.7086], ["Mg", 0.1813, 0.8886, 0.3111], ["O", 0.4668, 0.4285, 0.7321], ["O", 0.1037, 0.9747, 0.8214], ["Mg", 0.0039, 0.1095, 0.2993], ["Mg", 0.7435, 0.2769, 0.158], ["O", 0.812, 0.2015, 0.0312], ["Mg", 0.1425, 0.474, 0.0209], ["Mg", 0.4802, 0.8594, 0.7887], ["Mg", 0.8648, 0.7219, 0.6568], ["Mg", 0.2772, 0.2167, 0.8971], ["Mg", 0.5194, 0.1477, 0.1979], ["O", 0.9232, 0.1306, 0.4484], ["N", 0.6428, 0.7347, 0.0761], ["Mg", 0.6083, 0.4672, 0.0883], ["O", 0.006, 0.1648, 0.9048], ["Mg", 0.914, 0.3928, 0.7044], ["Mg", 0.2409, 0.7597, 0.1271], ["Mg", 0.7013, 0.2201, 0.6767], ["Mg", 0.3883, 0.8199, 0.292], ["O", 0.7651, 0.9891, 0.9446], ["Mg", 0.5666, 0.3691, 0.8512], ["Mg", 0.9546, 0.9414, 0.1815], ["O", 0.3249, 0.6036, 0.8238], ["O", 0.6254, 0.5358, 0.2378], ["O", 0.1516, 0.1992, 0.2895], ["Mg", 0.3993, 0.8185, 0.5259], ["O", 0.6009, 0.0416, 0.1091], ["O", 0.426, 0.6626, 0.59], ["Mg", 0.0943, 0.0381, 0.9677], ["N", 0.4348, 0.2698, 0.8987], ["N", 0.1166, 0.038, 0.5895], ["O", 0.2469, 0.4401, 0.2634], ["O", 0.1936, 0.3851, 0.8839], ["Mg", 0.8309, 0.8423, 0.9355], ["Mg", 0.9221, 0.4816, 0.057], ["Mg", 0.3322, 0.9489, 0.025], ["Mg", 0.5445, 0.9744, 0.3863], ["O", 0.7647, 0.2696, 0.3146], ["Sr", 0.4305, 0.6887, 0.9848], ["Mg", 0.0916, 0.36, 0.249], ["Mg", 0.3345, 0.5324, 0.1604], ["Mg", 0.9742, 0.2039, 0.0692], ["N", 0.5391, 0.8016, 0.3755], ["O", 0.2596, 0.2226, 0.7247], ["Sr", 0.7136, 0.4944, 0.6061], ["N", 0.0388, 0.3598, 0.0844], ["O", 0.0483, 0.0657, 0.1269], ["O", 0.4265, 0.0025, 0.5061], ["Mg", 0.2291, 0.8725, 0.8158], ["Mg", 0.7059, 0.8307, 0.4319], ["Mg", 0.2781, 0.9902, 0.594], ["Sr", 0.1485, 0.2369, 0.497], ["Sr", 0.1979, 0.6148, 0.3849], ["O", 0.5622, 0.1333, 0.3533], ["O", 0.0381, 0.2816, 0.6964], ["Mg", 0.8396, 0.1232, 0.8727], ["N", 0.8095, 0.3162, 0.5912], ["Mg", 0.5954, 0.8923, 0.0466], ["N", 0.7174, 0.7124, 0.5598], ["Mg", 0.8323, 0.6519, 0.4428], ["Mg", 0.1799, 0.6653, 0.9009], ["Mg", 0.055, 0.8982, 0.6885], ["O", 0.0084, 0.6605, 0.4569], ["Mg", 0.4598, 0.1642, 0.4788], ["Mg", 0.9817, 0.4975, 0.492], ["N", 0.192, 0.5152, 0.5937], ["O", 0.1315, 0.7432, 0.7391], ["Mg", 0.5608, 0.6848, 0.2272], ["O", 0.2316, 0.6029, 0.054], ["O", 0.0309, 0.5988, 0.9599], ["O", 0.0223, 0.3709, 0.399], ["O", 0.6883, 0.9887, 0.4886], ["O", 0.6888, 0.2596, 0.8351], ["O", 0.0262, 0.9341, 0.3377], ["O", 0.4704, 0.9139, 0.9428], ["N", 0.9256, 0.5574, 0.6594], ["Mg", 0.9856, 0.7681, 0.3363], ["O", 0.3671, 0.2064, 0.1735], ["Mg", 0.7616, 0.0559, 0.094], ["Mg", 0.8612, 0.3285, 0.4265], ["Mg", 0.1745, 0.384, 0.7125], ["Mg", 0.7616, 0.1108, 0.3719], ["O", 0.9028, 0.4206, 0.8727], ["N", 0.8044, 0.7203, 0.8229], ["O", 0.2757, 0.8038, 0.4163], ["O", 0.6492, 0.4864, 0.924], ["O", 0.6214, 0.9214, 0.718], ["Mg", 0.4212, 0.2575, 0.726], ["Mg", 0.9182, 0.5878, 0.8334], ["O", 0.8252, 0.4963, 0.4084], ["Mg", 0.2982, 0.2859, 0.2942], ["O", 0.9159, 0.8766, 0.6055], ["N", 0.3418, 0.8651, 0.6906], ["Mg", 0.775, 0.9597, 0.6385], ["O", 0.1078, 0.7468, 0.2258], ["N", 0.2945, 0.9272, 0.1909], ["O", 0.8206, 0.7702, 0.3271], ["Mg", 0.6782, 0.6503, 0.9218], ["Mg", 0.5617, 0.6608, 0.4877], ["Sr", 0.5898, 0.3654, 0.348], ["O", 0.8953, 0.605, 0.1667], ["Mg", 0.2301, 0.0993, 0.1636], ["O", 0.5519, 0.7041, 0.8162], ["O", 0.3557, 0.2778, 0.4451], ["Mg", 0.4679, 0.5934, 0.7362], ["O", 0.9112, 0.8256, 0.0791], ["Sr", 0.5734, 0.1002, 0.9064], ["Mg", 0.5561, 0.0149, 0.6084], ["Mg", 0.0121, 0.6938, 0.0978], ["Mg", 0.7929, 0.7367, 0.1632], ["Mg", 0.7689, 0.3577, 0.942], ["Mg", 0.1114, 0.127, 0.7396], ["O", 0.4321, 0.471, 0.0429], ["Mg", 0.4381, 0.3058, 0.0634], ["Mg", 0.0349, 0.3244, 0.898], ["Mg", 0.9908, 0.9827, 0.492], ["O", 0.3892, 0.6835, 0.1989], ["O", 0.2467, 0.8109, 0.9657], ["Mg", 0.0741, 0.6268, 0.6336], ["Mg", 0.9148, 0.1845, 0.6078], ["O", 0.8426, 0.0508, 0.2345], ["O", 0.2479, 0.0869, 0.9904], ["Sr", 0.3833, 0.455, 0.5405], ["Mg", 0.7892, 0.5086, 0.2466], ["O", 0.5624, 0.5008, 0.4832], ["Mg", 0.2827, 0.6877, 0.6787]]}, "structure_after_r2scan": {"lattice_angstrom": [[12.224, -0.086, 0.019], [-0.086, 11.865, 0.025], [0.019, 0.025, 11.806]], "sites_fractional": [["Mg", 0.3521, 0.4488, 0.8857], ["O", 0.5359, 0.1769, 0.6342], ["Mg", 0.669, 0.7604, 0.7181], ["O", 0.5785, 0.2991, 0.1398], ["O", 0.7745, 0.423, 0.1015], ["O", 0.8121, 0.0962, 0.7121], ["Mg", 0.1795, 0.8902, 0.3102], ["O", 0.4642, 0.4301, 0.7312], ["O", 0.1114, 0.9791, 0.8185], ["Mg", 0.0109, 0.108, 0.3006], ["Mg", 0.737, 0.277, 0.1592], ["O", 0.8021, 0.1989, 0.0323], ["Mg", 0.1389, 0.4736, 0.0213], ["Mg", 0.4822, 0.8598, 0.7857], ["Mg", 0.8646, 0.7211, 0.6581], ["Mg", 0.2758, 0.2225, 0.8965], ["Mg", 0.5126, 0.15, 0.1996], ["O", 0.9282, 0.1278, 0.4521], ["N", 0.6451, 0.7364, 0.075], ["Mg", 0.6079, 0.47, 0.0913], ["O", 0.9911, 0.1587, 0.9127], ["Mg", 0.917, 0.3913, 0.7058], ["Mg", 0.2407, 0.7612, 0.1258], ["Mg", 0.7004, 0.2187, 0.6768], ["Mg", 0.3876, 0.8275, 0.2933], ["O", 0.7505, 0.9811, 0.9527], ["Mg", 0.5622, 0.372, 0.851], ["Mg", 0.9545, 0.9432, 0.1795], ["O", 0.3271, 0.6058, 0.8227], ["O", 0.6265, 0.5397, 0.243], ["O", 0.1533, 0.1998, 0.2919], ["Mg", 0.4186, 0.8161, 0.5248], ["O", 0.5972, 0.038, 0.1214], ["O", 0.4312, 0.6592, 0.5831], ["Mg", 0.0935, 0.0429, 0.9659], ["N", 0.4322, 0.2715, 0.8997], ["N", 0.1247, 0.0276, 0.5799], ["O", 0.2464, 0.4427, 0.2681], ["O", 0.1924, 0.3836, 0.8866], ["Mg", 0.8255, 0.8393, 0.9377], ["Mg", 0.9211, 0.4767, 0.059], ["Mg", 0.3329, 0.9529, 0.0234], ["Mg", 0.5518, 0.9794, 0.3786], ["O", 0.7664, 0.2654, 0.3166], ["Sr", 0.4299, 0.6933, 0.9845], ["Mg", 0.0925, 0.3591, 0.2515], ["Mg", 0.3325, 0.5352, 0.1613], ["Mg", 0.963, 0.2004, 0.0749], ["N", 0.5404, 0.8015, 0.3746], ["O", 0.26, 0.2319, 0.7202], ["Sr", 0.7152, 0.4917, 0.6142], ["N", 0.0356, 0.3567, 0.0877], ["O", 0.0509, 0.0664, 0.1288], ["O", 0.434, 0.9949, 0.4994], ["Mg", 0.2358, 0.8775, 0.8096], ["Mg", 0.7049, 0.8301, 0.4286], ["Mg", 0.2723, 0.9551, 0.5598], ["Sr", 0.1492, 0.2363, 0.4981], ["Sr", 0.1965, 0.6169, 0.3889], ["O", 0.5528, 0.1422, 0.3556], ["O", 0.04, 0.2787, 0.7007], ["Mg", 0.8327, 0.1176, 0.8777], ["N", 0.8124, 0.315, 0.5937], ["Mg", 0.6036, 0.8952, 0.0365], ["N", 0.7193, 0.7109, 0.5584], ["Mg", 0.8316, 0.6531, 0.4424], ["Mg", 0.1836, 0.6673, 0.8984], ["Mg", 0.0566, 0.8958, 0.6904], ["O", 0.0077, 0.6627, 0.4558], ["Mg", 0.4502, 0.1602, 0.4801], ["Mg", 0.9766, 0.5003, 0.4911], ["N", 0.1976, 0.5245, 0.5961], ["O", 0.1344, 0.7464, 0.739], ["Mg", 0.5604, 0.6894, 0.2266], ["O", 0.232, 0.6021, 0.0528], ["O", 0.0331, 0.5989, 0.9587], ["O", 0.0217, 0.3717, 0.4019], ["O", 0.6931, 0.9912, 0.482], ["O", 0.6814, 0.2626, 0.8341], ["O", 0.026, 0.9321, 0.3358], ["O", 0.4721, 0.9176, 0.9419], ["N", 0.9287, 0.5574, 0.6612], ["Mg", 0.984, 0.7657, 0.3307], ["O", 0.3644, 0.209, 0.1728], ["Mg", 0.7544, 0.0541, 0.102], ["Mg", 0.8628, 0.3284, 0.4274], ["Mg", 0.1753, 0.3882, 0.713], ["Mg", 0.7762, 0.1081, 0.3749], ["O", 0.9022, 0.4175, 0.8759], ["N", 0.8025, 0.7172, 0.8233], ["O", 0.2771, 0.8201, 0.4279], ["O", 0.6485, 0.4859, 0.9247], ["O", 0.6225, 0.9183, 0.7112], ["Mg", 0.4206, 0.258, 0.7237], ["Mg", 0.9181, 0.5875, 0.8363], ["O", 0.8258, 0.4961, 0.4092], ["Mg", 0.2975, 0.2872, 0.2957], ["O", 0.9158, 0.8782, 0.6109], ["N", 0.3481, 0.8602, 0.6857], ["Mg", 0.7741, 0.9582, 0.6364], ["O", 0.1089, 0.7459, 0.2247], ["N", 0.2924, 0.9296, 0.1908], ["O", 0.8211, 0.772, 0.3254], ["Mg", 0.6757, 0.6498, 0.9226], ["Mg", 0.5676, 0.6535, 0.4836], ["Sr", 0.5955, 0.359, 0.3552], ["O", 0.8955, 0.6055, 0.167], ["Mg", 0.2288, 0.101, 0.1624], ["O", 0.5527, 0.7037, 0.8155], ["O", 0.3495, 0.2757, 0.4496], ["Mg", 0.4668, 0.5953, 0.7334], ["O", 0.912, 0.8258, 0.0771], ["Sr", 0.5674, 0.1092, 0.9146], ["Mg", 0.5575, 0.016, 0.6045], ["Mg", 0.0111, 0.6945, 0.0951], ["Mg", 0.7924, 0.7357, 0.1617], ["Mg", 0.7642, 0.3589, 0.9409], ["Mg", 0.1298, 0.1213, 0.7257], ["O", 0.433, 0.4768, 0.0453], ["Mg", 0.4359, 0.3113, 0.0647], ["Mg", 0.0322, 0.3168, 0.8975], ["Mg", 0.992, 0.9783, 0.4925], ["O", 0.3877, 0.6873, 0.2018], ["O", 0.251, 0.8136, 0.9626], ["Mg", 0.0754, 0.6279, 0.6359], ["Mg", 0.9135, 0.183, 0.6137], ["O", 0.8482, 0.0527, 0.233], ["O", 0.2454, 0.0899, 0.988], ["Sr", 0.3824, 0.4556, 0.5377], ["Mg", 0.7872, 0.5096, 0.2473], ["O", 0.5662, 0.4921, 0.4918], ["Mg", 0.2844, 0.6863, 0.673]]}, "run_times": ["r²SCAN and HSE06 on the channel's crystal in our DFT code (4 atoms): 11 s on 16 vCPUs (Intel Xeon).", "melt, quench and vibrations of the glass with PET-MAD, 6 runs (132 atoms): 2,327 to 2,638 s each on 4 vCPUs (AMD EPYC).", "r²SCAN relaxation of the glass in our DFT code, 6 runs (132 atoms): 202 to 962 s each on 16 vCPUs (AMD EPYC, Intel Xeon).", "levels of the glass in our DFT code, once with HSE06 and twice with dielectric-dependent PBE0, 6 runs (132 atoms): 312 to 598 s each on 16 vCPUs (AMD EPYC, Intel Xeon).", "melt and quench of the insulator on the channel with PET-MAD, 10 runs (310 atoms): 748 to 3,201 s each on 16 vCPUs (AMD EPYC, Intel Xeon).", "r²SCAN relaxation of the stack in our DFT code, 10 runs (400 atoms): 369 to 1,045 s each on 16 vCPUs (AMD EPYC)."]}